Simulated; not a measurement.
{"formula": "NaVO(AsO4)", "space_group": "P2_1/c", "property": "effective masses", "method": {"name": "r²SCAN+U without spin–orbit coupling or phonons, as the bare bands' conductivity masses, averaged over each edge's carriers at 300 K", "program": "The DFT code and BoltzTraP2 26.3.1"}, "notes": ["A carrier's mass is the harmonic mean over directions.", "The distance to the next band is the least at one k-point, among the states within 0.1 eV of the edge.", "The moments are held in their order, which a real crystal may have lost at 300 K. Another order, even of nearly the same energy, can halve or double a heavy mass.", "Values are capped at 50 mₑ. A heavier mass is only rough, and the interpolation's noise can make it far too light.", "These masses can depend strongly on the U, and with the same U two codes differed by a quarter in one of our tests. Real carriers in such a crystal may hop as small polarons, which are left out.", "Coordinates of k are in the reciprocal axes of the conventional cell.", "The remaining notes are on the crystal's structure and ground state.", "r²SCAN+U can choose the wrong magnetic order, or give one to a crystal that really has none.", "A U can give moments to a compound with one d electron that really has none, as it does the metal SrVO₃, and VO₂, whose ions really pair."], "caution": "Some of these results are doubtful; see the notes after them.", "structure": {"cell": {"a": 6.66, "b": 8.72, "c": 7.157, "beta": 114.79}, "sites": [["Na", "4e", 0.2406, 0.081, 0.2244], ["V", "4e", 0.2568, 0.7385, 0.9756], ["As", "4e", 0.2487, 0.0642, 0.7472], ["O", "4e", 0.0509, 0.176, 0.5746], ["O", "4e", 0.1501, 0.5449, 0.3864], ["O", "4e", 0.2475, 0.6863, 0.7506], ["O", "4e", 0.3692, 0.543, 0.1256], ["O", "4e", 0.4309, 0.1911, 0.9075]], "relaxed_in": "r²SCAN+U (U = 1 eV on V)", "starting_structure": "a calculated one from the Materials Project"}, "values": {"electron_mass_mₑ": 3.7, "electron_masses_by_direction_mₑ": {"along c": 1.3, "normal to the bc plane": "over 50", "along b": "over 50"}, "electron_density_of_states_mass_mₑ": 10, "effective_density_of_conduction_states_at_300_K_per_cm3": 8.2e+20, "conduction_bottom_at": "Γ", "distance_to_the_next_conduction_band_of_its_spin_eV": 0.02, "hole_mass_mₑ": 9.2, "hole_masses_by_direction_mₑ": {"at 4° from the normal to the bc plane": 3.9, "along b": 18, "at 4° from c": "over 50"}, "hole_density_of_states_mass_mₑ": 10, "effective_density_of_valence_states_at_300_K_per_cm3": 8.4e+20, "valence_top_at": "zone-boundary point k = (0, 0.5, 0)", "distance_to_the_next_valence_band_of_its_spin_eV": 0.0}, "ground_state": {"method": "r²SCAN+U", "program": "dft", "energy_above_hull_meV_per_atom": 0, "magnetic_order": "antiferromagnetic"}, "notes_on_the_results": {"notes": ["The conduction band comes within 0.02 eV of its bottom at the zone-boundary point k = (0, 0.5, 0) too.", "Electrons, whose edge lies at Γ: 1.26 mₑ along c, 130 normal to the bc plane and 350 along b, with a harmonic mean of 3.74. Their band comes within 0.02 eV of that edge at the zone-boundary point k = (0, 0.5, 0), where the gap counts as direct. Their density-of-states mass, with all bands and valleys, is 10.2 mₑ. At the edge's own wavevector, the next band of its spin lies 0.05 eV higher. Among the states within 0.1 eV of the edge, that vertical distance falls to about 0.02 eV.", "Holes, whose edge lies at the zone-boundary point k = (0, 0.5, 0): 3.92 mₑ at 4° from the normal to the bc plane, 17.7 along b and 63 at 4° from c, with a harmonic mean of 9.16. Their density-of-states mass, with all bands and valleys, is 10.4 mₑ. At the edge's own wavevector, the next band of its spin lies 0.18 eV lower. Among the states within 0.1 eV of the edge, that vertical distance falls to zero.", "The gap of these bands, 1.61 eV, is well under HSE06's, 3.20, but HSE06 can overstate the gaps of such compounds, so either may be the nearer."], "on_the_method": {"known_error": "We have no test on magnets or on bands as narrow as its electrons' and holes', whose masses depend strongly on the functional and the U, and whose real carriers often hop as small polarons."}}, "run_times": {"this_property": ["r²SCAN+U single point with band energies, 5 runs (32 atoms, 120 k-points, spin-polarised): from 71 s (bands at 52 k-points) to 4.7 min (bands at 320 k-points) on 16 vCPUs (AMD EPYC), summing to 15 min.", "BoltzTraP2, band interpolation and Boltzmann transport (32 atoms, 8 bands, 448 irreducible k-points): 4 s on 4 vCPUs (AMD EPYC).", "Together these used 3.9 vCPU-hours."]}}